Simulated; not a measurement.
{"title": "Dissociative adsorption, on bare monoclinic HfO₂(-111): H₂S dissociates at a bond to H", "sort": "dissociative adsorption", "process": "Steps of this sort occur in chemical vapour and atomic layer deposition. These molecules and this surface are one of many combinations that were calculated for comparison, and need not be a working process.", "equation": "H₂S → SH* + H*", "notation": "A star marks what is bound to the surface.", "surface": "bare monoclinic HfO₂(-111)", "molecules": ["H₂S, hydrogen sulfide"], "series": [{"series": "on several surfaces: H₂S dissociates at a bond to H", "what_changes": "the surface", "here": "bare monoclinic HfO₂(-111)"}, {"series": "on bare monoclinic HfO₂(-111): HY dissociates at a bond to H", "what_changes": "the molecule HY", "here": "H₂S"}], "method": {"slab": "The slab was cut from the bulk crystal, with 3 trilayers, of which the lowest is held. Its back is bare and relaxed. The cell has r²SCAN+rVV10's own lattice constants. For this record DFT relaxed all but the 36 held atoms of the slab's 108 (Hf₃₆O₇₂), in a periodic cell of 11.87 by 12.09 Å at 114° (1.31 nm²) that is 25 Å high. Any DFT that went into making the slab beforehand, as for its lattice constants, was done in our DFT code, another plane-wave PAW code.", "dft": "Plane-wave PAW DFT in VASP 6.6.1, with a cutoff of 500 eV, the Γ point alone, Gaussian smearing of 0.01 eV and a dipole correction. Each gas is one molecule in a box, at the same cutoff. The PAW datasets are VASP's H_GW, Hf_sv_GW, O_GW_new and S_h, whose projectors are applied in real space on slabs. Structures were converged on r²SCAN+rVV10's own forces, to 0.03 eV/Å unless a doubt says otherwise, by our optimiser, in which a learned potential only chooses the next point. Each energy is then a single point from a fresh start, with its total moment held at a whole number. Where a closed shell on a slab had orbitals that polarise easily, or a narrow gap, a start with opposed moments was tried too, and a triplet if that won, if the gap was narrow or, in r²SCAN+rVV10, if one atom had filled and empty levels close together. A molecule with a small gap was tried at other total moments. Other methods began from r²SCAN+rVV10's moments, and on a slab kept an open shell's total. The lowest state is given, and that search can miss a lower one. The values in HSE06-D3(BJ), rev-vdW-DF2 and RPBE are such single points on r²SCAN+rVV10's structures, and not those methods' own minima or saddles. RPBE has no dispersion term, so can put a state that dispersion binds, as it does a large adsorbed molecule, far too high. The values on a finer k-mesh are single points on the same structures. Short launches in RPBE start each run, seed its spins, and print the charges of r²SCAN+rVV10's orbitals, which they then hold still. Their energies and forces, of which VASP can warn, aren't used.", "search": "Paths were searched with the potential PET-MAD (PET-MAD-S 1.6, learned from r²SCAN without spin), with D3(BJ) added. From 8 choices of reacting atoms it relaxed 196 poses with the bonds half made, tried to climb from 22 of them to saddles, and drove the bonds from 20 other starts, and found 29 paths, repeats included. The choices were of these sorts: with the molecule's H brought to an O atom bonded to two Hf, and its S to a Hf atom bonded to six O, across the bond between those; with the molecule's H brought to an O atom bonded to two Hf, and its S to a Hf atom bonded to six O; with the molecule's H brought to an O atom bonded to three Hf, and its S to a Hf atom bonded to six O, across the bond between those; with the molecule's H brought to an O atom bonded to three Hf, and its S to a Hf atom bonded to six O; with the molecule's H brought to an O atom bonded to four Hf, and its S to a Hf atom bonded to six O; with the molecule's H brought to an O atom bonded to four Hf, and its S to a Hf atom bonded to six O, across the bond between those. A second learned potential made 145 further searches for saddles and relaxed 200 poses of the adsorbed gas. 5 of the lowest paths were then tried in DFT. The record gives one that runs downhill from the gas if there is one, and otherwise the lowest, preferring those without side reactions. Each saddle has a negative curvature in DFT, and was followed down on both sides. A lower path, or another reaction altogether, may exist. Any barrier between the gas and the path's start wasn't searched for in DFT.", "zero_point_terms": "They are harmonic, from the vibrations of 13 atoms at and around the reacting bonds, with all the others held. Each is for r²SCAN+rVV10's own states, and needn't suit a method whose value is between others. DFT's are from central differences of 0.03 Å, which soften the turning of an X–H, so that a free H₂'s or HF's reads up to about 200i cm⁻¹. "}, "known_errors": ["This sort of step missed our check against measurements. Against 2 measured activation energies of water's and methanol's sticking on Si(001), with zero-point terms added, r²SCAN+rVV10 was off by 0.45 eV on average (123% of their mean size), and too low in each. On the same structures the error was 0.27 eV (74%) in HSE06-D3(BJ), 0.33 eV (92%) in rev-vdW-DF2, 0.15 eV (40%) in RPBE. An apparent activation energy of sticking is only a rough measure of the saddle's energy from the gas. No precursor was checked. These checks, and any counts of repeated searches, are from calculations in our DFT code, another code. On our DFT code's structures for 81 cases, VASP's barriers and energies differed from that code's by a mean 0.016 eV in r²SCAN+rVV10 (1.4% of their mean size), by 0.009 eV or less in HSE06-D3(BJ) and RPBE (under 1%), and by 0.031 eV in rev-vdW-DF2 (3%). In the 38 quickest of 64 cases that were repeated whole, r²SCAN+rVV10's values differed by a median 0.013 eV (1%). But three of those searches ended with another path or site, and had values up to fourfold, or 1.5 eV, apart.", "In 97 random steps of this kind, searched with one potential, a second search with twice the tries found a path more than 0.1 eV lower, or one with no barrier, in 16, where barriers averaged 0.9 eV. Three slower ones hadn't ended, and neither search can find a mechanism that wasn't among its routes.", "In our DFT code, a finer k-mesh moved barriers and reaction energies by under 0.01 eV on average (under 1%), and by 0.17 eV at most.", "Energies are electronic ones, extrapolated to no smearing, with no zero-point, thermal or entropy terms and no spin–orbit coupling. They hold for this slab and coverage, and the slab's size wasn't varied for this case."], "reacting_bonds": {"site_and_mechanism": "with the molecule's H brought to an O atom bonded to two Hf, and its S to a Hf atom bonded to six O", "bonds_to_form": ["H110–O107", "S109–Hf93"], "bonds_to_break": ["H110–S109"]}, "outcome": "One saddle was found on the path.", "values": [{"quantity": "barrier", "definition": "The energy of the saddle less that of the path's start.", "eV": {"r²SCAN+rVV10": 0.01, "HSE06-D3(BJ)": 0.02, "rev-vdW-DF2": 0.01, "RPBE": 0.05, "r²SCAN+rVV10 on a finer k-mesh": 0.01}, "agreement": "The slab's 3 methods with dispersion span 0.01 eV.", "zero_point_term_to_add_eV": {"r²SCAN+rVV10": -0.04}}, {"quantity": "saddle's energy from the gas", "definition": "The energy of the saddle less that of the reactants apart. It's negative where the saddle lies below the gas's level.", "eV": {"r²SCAN+rVV10": -0.92, "HSE06-D3(BJ)": -0.93, "rev-vdW-DF2": -0.82, "RPBE": -0.18, "r²SCAN+rVV10 on a finer k-mesh": -0.92}, "agreement": "The slab's 3 methods with dispersion agree on the sign, and span 0.11 eV, or 12% of r²SCAN+rVV10's value. RPBE, without dispersion, has the same sign as r²SCAN+rVV10.", "zero_point_term_to_add_eV": {"r²SCAN+rVV10": 0.03}}, {"quantity": "reverse barrier", "definition": "The energy of the saddle less that of the path's end.", "eV": {"r²SCAN+rVV10": 0.44, "HSE06-D3(BJ)": 0.52, "rev-vdW-DF2": 0.34, "RPBE": 0.41, "r²SCAN+rVV10 on a finer k-mesh": 0.44}, "agreement": "The slab's 3 methods with dispersion span 0.18 eV, or 41% of r²SCAN+rVV10's value.", "zero_point_term_to_add_eV": {"r²SCAN+rVV10": -0.1}}, {"quantity": "adsorption energy", "definition": "The energy of the path's start less that of the reactants apart. It's negative where the gas binds, before it reacts. Only places near the reacting sites were searched.", "eV": {"r²SCAN+rVV10": -0.93, "HSE06-D3(BJ)": -0.95, "rev-vdW-DF2": -0.83, "RPBE": -0.24, "r²SCAN+rVV10 on a finer k-mesh": -0.93}, "agreement": "The slab's 3 methods with dispersion agree on the sign, and span 0.12 eV, or 13% of r²SCAN+rVV10's value. RPBE, without dispersion, has the same sign as r²SCAN+rVV10.", "zero_point_term_to_add_eV": {"r²SCAN+rVV10": 0.07}}, {"quantity": "reaction energy", "definition": "The energy of the path's end less that of the reactants apart. It's negative where the step releases energy. The product is the minimum in which this path ends, and may not be the lowest.", "eV": {"r²SCAN+rVV10": -1.35, "HSE06-D3(BJ)": -1.45, "rev-vdW-DF2": -1.16, "RPBE": -0.59, "r²SCAN+rVV10 on a finer k-mesh": -1.36}, "agreement": "The slab's 3 methods with dispersion agree on the sign, and span 0.29 eV, or 21% of r²SCAN+rVV10's value. RPBE, without dispersion, has the same sign as r²SCAN+rVV10.", "zero_point_term_to_add_eV": {"r²SCAN+rVV10": 0.13}}, {"quantity": "reaction energy to the lowest product found", "definition": "The same equation's energy, to the lowest product of a separate search over sites and conformers, which a learned potential proposed and DFT relaxed. No path to that product was calculated. This case's series take this value. Its route or site, before it relaxed: with the molecule's H brought to an O atom bonded to two Hf, and its S to a Hf atom bonded to six O, across the bond between those. In it Hf97 is bonded to O73, O76, O94, O107, O103, O100 and S109; O107 is bonded to H110, Hf97 and Hf83; S109 is bonded to H111, Hf90 and Hf97; H110 is bonded to O107.", "eV": {"r²SCAN+rVV10": -1.88, "HSE06-D3(BJ)": -1.95, "rev-vdW-DF2": -1.64, "RPBE": -0.87, "r²SCAN+rVV10 on a finer k-mesh": -1.88}, "agreement": "The slab's 3 methods with dispersion agree on the sign, and span 0.31 eV, or 16% of r²SCAN+rVV10's value. RPBE, without dispersion, has the same sign as r²SCAN+rVV10."}], "rate_constants": {"about": "log₁₀ of rates in s⁻¹ over one saddle at one site, by harmonic transition-state theory. Each takes its method's energies, and r²SCAN+rVV10's quantum vibrations of the atoms that the zero-point terms cover, with those under 50 cm⁻¹ raised to that. The spread is that of the methods with dispersion. It isn't the whole error, since tunnelling, other paths, anharmonic motion and the other atoms' entropy are left out. None is given where a barrier is too low for the theory, or from a molecule that the method binds by under 3kT. They haven't been checked against measurements, and aren't rates of growth or etching.", "tables": [{"of": "Backwards from the path's end over the saddle.", "rates": [{"celsius": 100, "log10_per_second": {"r²SCAN+rVV10": 7.9, "HSE06-D3(BJ)": 6.8, "rev-vdW-DF2": 9.1, "RPBE": 8.2}, "spread_in_decades": 2.3}, {"celsius": 200, "log10_per_second": {"r²SCAN+rVV10": 8.8, "HSE06-D3(BJ)": 8.0, "rev-vdW-DF2": 9.8, "RPBE": 9.1}, "spread_in_decades": 1.8}, {"celsius": 300, "log10_per_second": {"r²SCAN+rVV10": 9.5, "HSE06-D3(BJ)": 8.8, "rev-vdW-DF2": 10.3, "RPBE": 9.7}, "spread_in_decades": 1.5}, {"celsius": 400, "log10_per_second": {"r²SCAN+rVV10": 9.9, "HSE06-D3(BJ)": 9.3, "rev-vdW-DF2": 10.6, "RPBE": 10.1}, "spread_in_decades": 1.3}]}]}, "notes": ["In the potential, 8 of the 29 paths that were found reached the product with no saddle.", "HSE06-D3(BJ)'s exact exchange is on VASP's coarser grid (PRECFOCK = Fast). "], "states": {"about": "All of these are r²SCAN+rVV10's, unless a key names another method. An atom's number is its place in the cell, and a bonded neighbour is any atom within about 1.3 times the sum of the covalent radii, which at a saddle can be a mere contact. Energies count from the surface before the step, with any arriving gas far away. An imaginary wavenumber is from DFT's curvature along a direction that the optimiser's model gave, so its size is roughly a lower limit. Stiff vibrations are the harmonic ones above 1300 cm⁻¹, of the atoms around the reacting bonds alone. A slab's gap and edges are those of the whole thin slab at its k-points, surface states and underside included, so they aren't the material's own. Where a molecule has no bound empty level, its LUMO is a state of its box. The dipole is the whole cell's, and is positive where its positive end is on top. Bader's charges are from VASP's smooth valence density, in basins that critic2 found, and in tests lay up to 0.23 e from those of our DFT code (about 6% of Si's, and 10% of H's). ", "in_order": [{"state": "the surface before the step", "is": "a minimum", "bonded_neighbours_Å": {"Hf93": "O72 2.00, O105 2.07, O86 2.10, O96 2.15, O81 2.23, O100 2.23", "O107": "Hf97 1.97, Hf83 1.97"}, "bader_charges_e": {"Hf93": 2.63, "O107": -1.21}, "gap_eV": {"r²SCAN+rVV10": 4.52, "HSE06-D3(BJ)": 5.62}, "band_edges_from_the_vacuum_eV": {"r²SCAN+rVV10": {"highest_filled": -6.86, "lowest_empty": -2.34}, "HSE06-D3(BJ)": {"highest_filled": -7.55, "lowest_empty": -1.94}}, "dipole_e_Å": -0.01}, {"state": "the arriving gas", "is": "a molecule of H₂S", "lengths_Å": {"H110–S109": 1.34}, "stiff_vibrations_per_cm": [2692, 2705], "bonded_neighbours_Å": {"S109": "H110 1.34, H111 1.34", "H110": "S109 1.34"}, "bader_charges_e": {"S109": 0.12, "H110": -0.06}, "homo_lumo_gap_eV": {"r²SCAN+rVV10": 6.15, "HSE06-D3(BJ)": 6.45}}, {"state": "the path's start", "is": "a minimum", "energy_eV": -0.93, "lengths_Å": {"H110–O107": 1.78, "S109–Hf93": 2.79, "H110–S109": 1.39}, "stiff_vibrations_per_cm": [2057, 2661], "bonded_neighbours_Å": {"Hf93": "O72 2.07, O105 2.08, O86 2.11, O96 2.15, O81 2.23, O100 2.29, S109 2.79", "O107": "Hf97 2.01, Hf83 2.01", "S109": "H111 1.34, H110 1.39, Hf93 2.79", "H110": "S109 1.39"}, "bader_charges_e": {"Hf93": 2.63, "O107": -1.24, "S109": -0.1, "H110": 0.2, "sum over the atoms from the gas": 0.04}, "gap_eV": {"r²SCAN+rVV10": 4.54, "HSE06-D3(BJ)": 5.6}, "dipole_e_Å": 0.08}, {"state": "the saddle", "is": "a saddle", "energy_eV": -0.92, "lengths_Å": {"H110–O107": 1.5, "S109–Hf93": 2.75, "H110–S109": 1.47}, "angles_deg": {"S109–H110–O107": 170, "H110–S109–Hf93": 86}, "imaginary_wavenumber_per_cm": 201, "stiff_vibrations_per_cm": [1335, 2658], "bonded_neighbours_Å": {"Hf93": "O105 2.08, O72 2.09, O86 2.12, O96 2.15, O81 2.23, O100 2.30, S109 2.75", "O107": "Hf97 2.03, Hf83 2.04", "S109": "H111 1.34, H110 1.47, Hf93 2.75", "H110": "S109 1.47"}, "bader_charges_e": {"Hf93": 2.63, "O107": -1.24, "S109": -0.25, "H110": 0.32, "sum over the atoms from the gas": 0.0}, "gap_eV": {"r²SCAN+rVV10": 4.53, "HSE06-D3(BJ)": 5.59}, "dipole_e_Å": -0.02}, {"state": "the path's end", "is": "a minimum", "energy_eV": -1.35, "lengths_Å": {"H110–O107": 0.99, "S109–Hf93": 2.56, "H110–S109": 2.31}, "stiff_vibrations_per_cm": [2658, 3268], "bonded_neighbours_Å": {"Hf93": "O105 2.09, O86 2.14, O96 2.15, O72 2.20, O81 2.25, O100 2.33, S109 2.56", "O107": "H110 0.99, Hf97 2.13, Hf83 2.16", "S109": "H111 1.34, Hf93 2.56", "H110": "O107 0.99"}, "bader_charges_e": {"Hf93": 2.61, "O107": -1.33, "S109": -0.53, "H110": 0.64, "sum over the atoms from the gas": 0.02}, "gap_eV": {"r²SCAN+rVV10": 3.4, "HSE06-D3(BJ)": 4.27}, "dipole_e_Å": -0.3}]}, "structures": {"about": "Positions in Å of the reacting groups and the atoms that hold them, with the vacuum along +z. The slab is periodic in its plane, so two bonded atoms may be printed a cell apart. The minima and saddles are r²SCAN+rVV10's.", "the path's start": "O72 -1.10 6.55 11.66; O81 -3.16 7.37 12.87; Hf83 2.07 9.14 13.30; O86 0.87 7.48 13.49; Hf93 -1.15 6.90 13.70; O96 0.10 5.16 13.85; Hf97 -0.56 10.85 13.84; O100 -1.77 9.04 14.21; O105 -2.34 5.33 14.32; O107 0.93 9.88 14.78; S109 -0.51 7.55 16.34; H110 0.26 8.57 15.80; H111 0.53 6.75 16.64", "the saddle": "O72 -1.10 6.54 11.66; O81 -3.16 7.37 12.87; Hf83 2.08 9.13 13.28; O86 0.87 7.48 13.43; Hf93 -1.14 6.91 13.72; O96 0.11 5.17 13.86; Hf97 -0.57 10.86 13.83; O100 -1.77 9.07 14.20; O105 -2.34 5.33 14.32; O107 0.90 9.84 14.78; S109 -0.42 7.64 16.27; H110 0.33 8.73 15.62; H111 0.64 6.86 16.55", "the path's end": "O72 -1.10 6.55 11.66; O81 -3.15 7.38 12.92; Hf83 2.13 9.08 13.21; O86 0.88 7.50 13.45; Hf93 -1.14 6.91 13.83; O96 0.10 5.16 13.84; Hf97 -0.63 10.88 13.79; O100 -1.76 9.12 14.21; O105 -2.36 5.28 14.31; O107 0.93 9.87 14.83; S109 -0.62 7.40 16.28; H110 0.64 9.13 15.42; H111 0.05 6.28 16.60"}, "run_times": ["search for the step's paths with the learned potential PET-MAD and D3(BJ) (111 atoms): 3,104 s on 16 vCPUs (AMD EPYC).", "first guesses at the step's saddles with the learned potential PET-MAD and D3(BJ) (111 atoms): 311 s on 16 vCPUs (AMD EPYC).", "searches for saddles and their ends with a learned potential, and not DFT, 3 runs (111 atoms): 13 to 205 s each on one shared H100.", "turning groups about their bonds, with no energies: 2 s on 4 vCPUs (AMD EPYC).", "relaxations with a learned potential, and not DFT, 2 runs (111 atoms): 27 to 55 s each on one shared H100.", "checks of the proposed structures with the learned potential PET-MAD and D3(BJ), 2 runs (111 atoms): 27 to 355 s each on 8 vCPUs (AMD EPYC).", "r²SCAN+rVV10 relaxation in VASP, with the learned potential PET-MAD choosing the steps, 8 runs (108 to 111 atoms): 530 to 924 s each on 32 vCPUs (AMD EPYC, Intel Xeon).", "r²SCAN+rVV10 single point in VASP, after a rough start in RPBE, 16 runs (108 to 111 atoms): 351 to 1,180 s each on 32 vCPUs (AMD EPYC, Intel Xeon).", "r²SCAN+rVV10 relaxation of a molecule in VASP, with the learned potential PET-MAD choosing the steps (3 atoms): 68 s on 8 vCPUs (AMD EPYC).", "r²SCAN+rVV10 single point of a molecule in VASP, after a rough start in RPBE, 2 runs (3 atoms): 35 to 72 s each on 8 vCPUs (AMD EPYC).", "r²SCAN+rVV10 search for saddles and their ends in VASP, with the learned potential PET-MAD choosing the steps (111 atoms): 11,076 s on 32 vCPUs (Intel Xeon).", "search for the lowest product with the learned potential PET-MAD and D3(BJ) (111 atoms): 555 s on 16 vCPUs (AMD EPYC).", "rev-vdW-DF2 single point in VASP, after a rough start in RPBE, 5 runs (108 to 111 atoms): 284 to 527 s each on 16 vCPUs (AMD EPYC, Intel Xeon).", "RPBE single point in VASP, after a rough start in RPBE, 5 runs (108 to 111 atoms): 209 to 385 s each on 16 vCPUs (AMD EPYC, Intel Xeon).", "HSE06-D3(BJ) single point in VASP, after a rough start in RPBE, 5 runs (108 to 111 atoms): 1,640 to 4,188 s each on 32 vCPUs (AMD EPYC, Intel Xeon).", "rev-vdW-DF2 single point of a molecule in VASP, after a rough start in RPBE (3 atoms): 44 s on 8 vCPUs (Intel Xeon).", "RPBE single point of a molecule in VASP, after a rough start in RPBE (3 atoms): 30 s on 8 vCPUs (Intel Xeon).", "HSE06-D3(BJ) single point of a molecule in VASP, after a rough start in RPBE (3 atoms): 36 s on 8 vCPUs (Intel Xeon).", "r²SCAN+rVV10 force constants by finite differences in VASP, 4 runs (108 to 111 atoms): 6,818 to 10,841 s each on 32 vCPUs (AMD EPYC, Intel Xeon).", "r²SCAN+rVV10 force constants by finite differences in VASP (3 atoms): 723 s on 8 vCPUs (Intel Xeon)."]}